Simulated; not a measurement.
{"formula": "MgCo4(P2O7)4", "space_group": "P1", "property": "Bader charges", "method": {"name": "r²SCAN+U (U = 2.3 eV on Co), with Bader's analysis of the density", "program": "our DFT code", "known_error": "In our tests on over 100 crystals, our DFT code's and VASP's mean charges of an element differed by 0.01 e in the median, and by about 0.3 e at most, in perchlorates, where our DFT code's match a calculation with all the electrons."}, "notes": ["Sites are numbered by element in the order of the structure's list, and are given only where an element's atoms differ by 0.05 e or more.", "A Bader charge is not an oxidation state: in a salt it's usually smaller, and in an alloy it also counts how the atoms share the space.", "Our own script averages the atoms' charges, and gives any maximum of the density on a bond between two like atoms of a non-metal or metalloid to those atoms.", "The remaining notes are on the crystal's structure and ground state.", "In our tests on oxides, the gap in r²SCAN with a U missed measured ones by 0.5 eV on average, and was about as often too wide as too narrow.", "r²SCAN+U can choose the wrong magnetic order, or give one to a crystal that really has none."], "structure": {"cell": {"a": 6.928, "b": 8.085, "c": 9.393, "alpha": 90.77, "beta": 108.44, "gamma": 89.66}, "sites": [["Mg", "1a", 0.0034, -0.0018, 0.0037], ["Co", "1a", 0.1933, 0.1665, 0.4154], ["Co", "1a", 0.2214, 0.2364, 0.9035], ["Co", "1a", 0.6151, 0.665, 0.9284], ["Co", "1a", 0.6454, 0.7156, 0.4332], ["P", "1a", 0.3738, 0.8511, 0.6379], ["P", "1a", 0.4005, 0.5119, 0.138], ["P", "1a", 0.444, 0.0151, 0.2206], ["P", "1a", 0.4528, 0.3552, 0.7027], ["P", "1a", 0.84, 0.9046, 0.2172], ["P", "1a", 0.8496, 0.478, 0.7217], ["P", "1a", 0.9807, 0.9798, 0.6329], ["P", "1a", 0.9959, 0.3942, 0.1263], ["O", "1a", 0.014, 0.2514, 0.0214], ["O", "1a", 0.0111, 0.112, 0.5281], ["O", "1a", 0.0253, 0.0474, 0.7952], ["O", "1a", 0.0173, 0.3369, 0.2819], ["O", "1a", 0.0377, 0.0003, 0.2491], ["O", "1a", 0.0563, 0.3964, 0.769], ["O", "1a", 0.1473, 0.8357, 0.6425], ["O", "1a", 0.1637, 0.5291, 0.1267], ["O", "1a", 0.3047, 0.016, 0.0576], ["O", "1a", 0.3258, 0.349, 0.5397], ["O", "1a", 0.3937, 0.157, 0.3117], ["O", "1a", 0.388, 0.0135, 0.56], ["O", "1a", 0.4131, 0.3453, 0.0614], ["O", "1a", 0.4093, 0.2102, 0.7913], ["O", "1a", 0.4099, 0.7183, 0.5324], ["O", "1a", 0.436, 0.5223, 0.7724], ["O", "1a", 0.4382, 0.6536, 0.0423], ["O", "1a", 0.4442, 0.8482, 0.2921], ["O", "1a", 0.5155, 0.8484, 0.7965], ["O", "1a", 0.5296, 0.521, 0.2982], ["O", "1a", 0.6708, 0.0424, 0.2166], ["O", "1a", 0.6899, 0.3345, 0.7142], ["O", "1a", 0.7773, 0.8963, 0.5811], ["O", "1a", 0.7933, 0.4827, 0.0624], ["O", "1a", 0.8026, 0.5569, 0.5698], ["O", "1a", 0.8028, 0.8477, 0.0527], ["O", "1a", 0.8322, 0.6109, 0.8367], ["O", "1a", 0.8347, 0.7678, 0.3215]], "relaxed_in": "r²SCAN+U (U = 2.3 eV on Co)", "starting_structure": "a calculated one from the Materials Project"}, "values": {"mean_charges_e": {"Mg": 1.79, "Co": 1.88, "P": 3.88, "O": -1.44}, "charges_of_unlike_sites_e": {"Co1": 1.9, "Co2": 1.84, "Co3": 1.88, "Co4": 1.92, "O1": -1.52, "O2": -1.44, "O3": -1.53, "O4": -1.38, "O5": -1.54, "O6": -1.42, "O7": -1.59, "O8": -1.59, "O9": -1.54, "O10": -1.41, "O11": -1.39, "O12": -1.22, "O13": -1.4, "O14": -1.4, "O15": -1.23, "O16": -1.44, "O17": -1.39, "O18": -1.43, "O19": -1.42, "O20": -1.45, "O21": -1.59, "O22": -1.59, "O23": -1.47, "O24": -1.28, "O25": -1.38, "O26": -1.55, "O27": -1.31, "O28": -1.47}, "mean_basin_volumes_Å3": {"Mg": 5.7, "Co": 7.6, "P": 2.8, "O": 15.3}}, "ground_state": {"method": "r²SCAN+U", "program": "our DFT code", "energy_above_hull_meV_per_atom": 113, "magnetic_order": "ferrimagnetic", "kind_of_order_is_decided_in_this_method": false}, "notes_on_the_results": {"notes": ["The basins leave out 3% of the cell, where the density is under 0.001 electrons per bohr³."]}, "run_times": {"this_property": ["Our DFT code, r²SCAN+U single point with Bader charges (41 atoms, 90 k-points, spin-polarised): 6.7 min on 16 vCPUs (Intel Xeon)."]}}